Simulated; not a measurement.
{"formula": "NbFeGa", "space_group": "P-62m", "property": "magnetic ordering temperature, exchange couplings and magnons", "method": {"name": "r²SCAN linear response, with a classical Monte Carlo", "program": "The DFT code and UppASD 6.0.2"}, "notes": ["The spins are turned slightly, with all the electrons free to relax, and the energy is mapped on E = −Σ J e·e over pairs of unit vectors, so a positive J favours parallel spins.", "The model leaves out anisotropy, which can hold a collinear order against a small gain.", "The Curie–Weiss temperature is much rougher than an ordering temperature, and can have the wrong sign where couplings compete.", "A coupling's neighbours are the number of such pairs that an atom of its first site has, on average.", "An element's sites are numbered as they come in the structure.", "The remaining notes are on the crystal's structure and ground state.", "r²SCAN puts the magnetic metals Cr, Fe and Co too low in energy beside many of their compounds, so one that has been made can seem unstable, most of all where that element is among its competing phases.", "r²SCAN can give a metal moments that are too large, or that the real one lacks, and can choose the wrong order."], "caution": "Some of these results are doubtful; see the notes after them.", "structure": {"cell": {"a": 7.048, "c": 3.032}, "sites": [["Nb", "3f", 0.3777, 0, 0], ["Fe", "1a", 0, 0, 0], ["Fe", "2d", "1/3", "2/3", 0.5], ["Ga", "3g", 0.7137, 0, 0.5]], "relaxed_in": "r²SCAN", "starting_structure": "a calculated one from the Alexandria database"}, "values": {"neel_temperature_K": null, "mean_field_temperature_K": null, "curie_weiss_temperature_K": -1070, "model_keeps_the_order": false, "magnon_bandwidth_meV": null, "mean_spins_with_what_they_induce_μB": {"Fe1": 1.62, "Fe2": 1.38}, "chief_couplings": [{"pair": "Fe1–Fe1", "distance_Å": 3.03, "neighbours": 2, "spins": "opposed", "J_meV": -84.5}, {"pair": "Fe1–Fe1", "distance_Å": 6.06, "neighbours": 2, "spins": "parallel", "J_meV": -13.5}, {"pair": "Fe2–Fe2", "distance_Å": 3.03, "neighbours": 2, "spins": "opposed", "J_meV": -12.7}, {"pair": "Fe2–Fe2", "distance_Å": 4.07, "neighbours": 3, "spins": "parallel", "J_meV": -14.5}, {"pair": "Fe2–Fe2", "distance_Å": 5.07, "neighbours": 6, "spins": "opposed", "J_meV": -17.1}, {"pair": "Fe2–Fe2", "distance_Å": 6.06, "neighbours": 2, "spins": "parallel", "J_meV": 31.9}, {"pair": "Fe1–Fe2", "distance_Å": 4.34, "neighbours": 6, "spins": "opposed", "J_meV": -20.9}, {"pair": "Fe1–Fe2", "distance_Å": 4.34, "neighbours": 6, "spins": "parallel", "J_meV": -10.1}]}, "ground_state": {"method": "r²SCAN", "program": "dft", "energy_above_hull_meV_per_atom": 142, "magnetic_order": "antiferromagnetic"}, "notes_on_the_results": {"notes": ["In this calculation it is a metal. The moment on Nb (0.16 μB) counts as induced, and not as a spin. Induced moments are by Hirshfeld's partitioning.", "All of one atom's couplings add up to: Fe1 +212, Fe2 +144 meV. In such a sum each counts as positive where it favours this order. The model fades them out between 12 and 24 Å, and each sum is of the faded ones, though the chief couplings are given whole. Pairs that the crystal's symmetry relates have different couplings in this order, which no Heisenberg model on a rigid lattice would give. One cause may be that the order strains the cell, so that the pairs' lengths differ from those listed by up to 0.04 Å. The couplings are therefore averaged, and then add up to: Fe1 +160, Fe2 +118 meV. In the model, parallel spins lie 199 meV per spin above this order, with the structure held.", "Cooled in UppASD, the model ends in a spiral or canted state, 18 meV per spin below this order. That gain is 21.7% of the cooled state's energy. In that state the Fe1–Fe2 pairs at 4.34 Å that are opposed in this order have a mean cosine of 0.00, and the Fe1–Fe2 pairs at 4.34 Å that are parallel in this order have a mean cosine of 0.00. That is for the averaged couplings. With those that were calculated, a small turn lowers this order's energy markedly, so a canted state or another order may lie lower.", "In a classical Monte Carlo (UppASD) the cooled state orders at 480 K, against 668 K in mean field. Since that state isn't the collinear order that was calculated, neither of its temperatures is given as a value. Couplings from small turns may not hold so far from the calculated order, so they suggest only that turning some spins would lower it.", "The response is on a k-mesh of 392 points, with a smearing of 0.1 eV.", "A metal's distant couplings converge slowly. In our test on 142 metals of up to 16 atoms, by the force theorem, a k-mesh 1.5 times as fine, with the couplings faded out by 36 Å, changed the mean-field temperature by a median 1%. It changed those stiffnesses and magnon speeds that we would give as values by a median 3%, and one in ten by over 14%, and it reversed the order's stability against small turns in 9 of the metals.", "The remaining notes are on the crystal's structure and ground state.", "In its magnetic order, a distortion shifts atoms by up to 0.07 Å, which is averaged out in the structure that is given."]}, "run_times": {"this_property": ["r²SCAN single point (18 atoms, 80 k-points, spin-polarised, light settings): 27 s on 4 vCPUs (Intel Xeon).", "r²SCAN single point with exchange couplings (18 atoms, 392 k-points, spin-polarised): 23 min on 16 vCPUs (Intel Xeon).", "UppASD, classical Heisenberg Monte Carlo temperature scan with the model's ground state (6 spins and 3,918 couplings per cell, supercells of some thousands of spins): 5.7 min on 4 vCPUs (AMD EPYC).", "Together these used 6.4 vCPU-hours."]}}